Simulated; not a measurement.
{"stack_from_the_bottom_up": "C54 TiSi2(001) | 4 atomic planes of Ti(0001) | Mo(110)", "subject": "The electrical resistance and the adhesion of a thin crystalline layer between two conductors, as at the floor of a via in a chip's wiring.", "series": ["C54 TiSi2(001) | 4 atomic planes of Ti(0001) | another conductor (what changes is that conductor, and with it the match of the lattices)", "Mo(110) | 4 atomic planes of Ti(0001) | another conductor (what changes is that conductor, and with it the match of the lattices)", "Liners between C54 TiSi2(001) and Mo(110) (what changes is the liner, which is one sheet, a film of about 1 nm, or a few such films)"], "method": {"structure": "Plane-wave PAW r²SCAN in our DFT code, at 0 K, with a smooth cutoff centred on 450 eV and no spin–orbit coupling. The slab has 286 atoms and 144 Å², with vacuum beyond it and a dipole correction. Its crystals share one plane lattice, at which each bulk was relaxed along the normal. Each lead's outer planes keep that bulk's spacing, and the upper ones move as one block. The rest was relaxed with 8 k-points in the plane and 0.2 eV of Gaussian smearing, with spin. The candidate forms were ranked without spin, and only the lowest few were tried with it.", "search": "The learned potentials PET-MAD-XS and PET-MAD proposed forms, in 765 relaxations and short anneals. Those varied each crystal's translation and twin, and the number of each lead's atoms at its face (by whole formula units), which come from or go to its bulk. The first, independent searches ended 0.00 and 0.12 J/m² over PET-MAD's lowest, and others went on from their forms, so a lower one may well exist. r²SCAN relaxed 7 forms, and the lowest that kept both leads' crystals whole is given. The faces, their terminations and orientation, and the repeat were chosen, and not searched. The interfaces were kept sharp, so mixing and reaction weren't tried.", "resistance": "Landauer transmission at zero bias between two semi-infinite perfect crystals, from plane-wave PAW DFT in our DFT code, in r²SCAN, PBEsol and LDA, all on one structure. The junction's potential comes from a slab of 496 atoms, with about 15 Å or more of each crystal, k-points that span 38 Å or more, a Gaussian smearing of 0.1 eV and no search for lower electronic states. Each crystal's potential comes from a bulk run of its own. The plane waves fade out smoothly around 450 eV in r²SCAN, 330 eV in PBEsol and 450 eV in LDA. The conductance per area, G, is averaged over the electrons' energies at 300 K, with the atoms at rest, and is summed over 52 inequivalent k-points in r²SCAN, on a fixed mesh of 10×10. With G₁ and G₂ the perfect crystals' ballistic conductances, the specific resistance is 1/G − (1/G₁ + 1/G₂)/2, a formula that takes the arriving electrons' directions to be randomised. G is both spins' sum, as if they mixed freely in the crystals. 1 fΩ m² is 10⁻¹⁵ Ω m².", "adhesion": "The work of adhesion parts two materials. A bare lead is left with a perfect, pure face, for which any atoms come from or go to its bulk, and a film stays on its other side. Each half keeps the stack's plane lattice, and was shaken and relaxed by r²SCAN, with no search for reconstructions. The energies are single points with 12 k-points and 0.15 eV of smearing, extrapolated to none, each with a search for lower electronic states, which tries other magnetic orders in r²SCAN only. PBEsol and RPBE use r²SCAN's structures, scaled evenly to their own mean volume of the two leads."}, "checks_and_errors": {"resistance": "This method missed its lab check. On sharp joins of 27 pairs of elemental metals, the main method differed from the resistances measured in cold, mostly sputtered multilayers by a factor of 1.8 on average, with 16 too high, and several off by over threefold. A magnet counted by a quarter of the sum of its two spins' resistances. Without the 4 pairs that mix most in those samples the mean factor was 1.6. Where two pairs' measurements differ by over 75%, it ordered them rightly 83% of the time. Through a layer of h-BN it was many orders of magnitude under the one measurement, whose transferred sheet may not have been in clean contact. We found no usable measurement for a conducting liner, a residue or a compound's join. As a second code, SIESTA with TBtrans repeated 88 of our smaller junctions in PBEsol, on the same structures and by the same formula. Of those, 53 had a liner or residue, and 81 were drawn at random. It gave no result on 2 more. It hadn't finished 2 more. Our DFT code's whole resistance differed from SIESTA's by a median 1.9%, and by at most 17%.", "adhesion": "Works of adhesion missed our lab check, on 12 similar pairs, nearly all with Cu. Clean cells at 0 K differed from the measurements, most of which were made hot, by 99% of their size on average (10 too high).", "our_tests_of_these_stacks": "In 12 stacks, longer leads with refined k-points moved the resistance by under 4%, but by 9% through graphene. In eight, denser k-points moved the work by under 1%. Relaxing 4 Å more of each lead moved the work by up to 3%, and the resistance by up to 4% in six joins and by 5, 9 and 21% through three crystalline films. In 11 such stacks drawn at random, a search of twice the effort from another seed found a form over 0.01 J/m² lower once, by 0.08 J/m². The match matters more: Mo(001) | TiN(001) | Mo(001) had about three times the resistance and twice the adhesion with Mo[100] along TiN[110], atom for atom, as with their cube axes aligned, at 8:9 cells. ", "limits": "The film has no vacancies or grain boundaries, and its atoms are at rest, so it lacks a real film's own resistivity, and its resistance needn't rise with its thickness. A real liner is often amorphous, off its formula or oxidised. A small repeat has no widely spaced misfit dislocations, and fixes the crystals' orientation and strain."}, "layers_in_r²SCAN": {"lower TiSi2": {"crystal": "C54", "axes_of_its_indices_A": [4.8, 8.2, 8.5], "surface_cells": 7, "principal_strains_in_the_plane_percent": [2.8, 1.5], "strain_along_the_normal_percent": -0.6}, "Ti": {"crystal": "hcp", "surface_cells": 19, "principal_strains_in_the_plane_percent": [1.5, -0.2], "height_from_its_lowest_atom_to_its_highest_A": 7.59, "mean_and_largest_distance_of_an_atom_from_its_crystal's_site_A": [0.22, 0.63], "least_angle_between_its_closest_rows_and_those_of_the_crystal_below_deg": 11}, "upper Mo": {"crystal": "bcc", "surface_cells": 21, "principal_strains_in_the_plane_percent": [0.3, -2.9], "strain_along_the_normal_percent": 1.4, "least_angle_between_its_closest_rows_and_those_of_the_crystal_below_deg": 0}, "atoms_added_to_the_lower_and_the_upper_lead's_perfect_face": [0, 0]}, "resistance": {"by_method": {"r²SCAN": {"specific_resistance_fOhm_m2": 4.24, "conductance_per_fOhm_m2": 0.1778, "perfect_crystal's_ballistic_conductance_per_fOhm_m2": {"lower TiSi2": 0.519, "upper Mo": 1.19}, "percent_of_channels_reflected": {"lower TiSi2": 65.7, "upper Mo": 85.1}, "percent_that_must_reflect_for_want_of_a_channel_at_the_same_wavevector_of_this_cell": {"lower TiSi2": 0.0, "upper Mo": 56.0}, "specific_resistance_by_spin_fOhm_m2": {"up": 8.64, "down": 8.31}, "change_in_the_resistance_on_every_other_k_point_percent": -0.9}, "PBEsol": {"specific_resistance_fOhm_m2": 3.99, "conductance_per_fOhm_m2": 0.1866, "perfect_crystal's_ballistic_conductance_per_fOhm_m2": {"lower TiSi2": 0.52, "upper Mo": 1.22}, "percent_of_channels_reflected": {"lower TiSi2": 64.1, "upper Mo": 84.7}, "percent_that_must_reflect_for_want_of_a_channel_at_the_same_wavevector_of_this_cell": {"lower TiSi2": 0.0, "upper Mo": 57.0}, "specific_resistance_by_spin_fOhm_m2": {"up": 7.98, "down": 7.98}, "change_in_the_resistance_on_every_other_k_point_percent": -0.3}, "LDA": {"specific_resistance_fOhm_m2": 3.9, "conductance_per_fOhm_m2": 0.1898, "perfect_crystal's_ballistic_conductance_per_fOhm_m2": {"lower TiSi2": 0.519, "upper Mo": 1.24}, "percent_of_channels_reflected": {"lower TiSi2": 63.4, "upper Mo": 84.6}, "percent_that_must_reflect_for_want_of_a_channel_at_the_same_wavevector_of_this_cell": {"lower TiSi2": 0.0, "upper Mo": 58.0}, "specific_resistance_by_spin_fOhm_m2": {"up": 7.8, "down": 7.8}, "change_in_the_resistance_on_every_other_k_point_percent": -0.5}}, "range_across_methods_as_percent_of_their_mean": 8.4, "what_it_adds_to_a_via_of_10_by_10_nm_in_r²SCAN_ohm": 42.4, "spin": "r²SCAN's resistance is with spin, and with moments of up to 0.7 μB at or near the film. Without spin the same structure has 4.37 fΩ m² (3% more). PBEsol and LDA lost those moments, which may be an artefact of r²SCAN, so the value without spin is the one to compare across methods.", "r²SCAN_without_spin": {"specific_resistance_fOhm_m2": 4.37, "conductance_per_fOhm_m2": 0.1739, "perfect_crystal's_ballistic_conductance_per_fOhm_m2": {"lower TiSi2": 0.519, "upper Mo": 1.19}, "percent_of_channels_reflected": {"lower TiSi2": 66.5, "upper Mo": 85.4}, "percent_that_must_reflect_for_want_of_a_channel_at_the_same_wavevector_of_this_cell": {"lower TiSi2": 0.0, "upper Mo": 56.0}, "change_in_the_resistance_on_every_other_k_point_percent": 0.1}}, "adhesion": {"lower TiSi2 | Ti": {"work_of_adhesion_J_m2": {"r²SCAN": 3.78, "PBEsol": 4.04, "RPBE": 3.28}, "work_functions_of_the_parted_faces_in_r²SCAN_eV": {"lower half": 3.68, "upper half": 4.0}}, "Ti | upper Mo": {"work_of_adhesion_J_m2": {"r²SCAN": 4.74, "PBEsol": 5.06, "RPBE": 4.21}, "work_functions_of_the_parted_faces_in_r²SCAN_eV": {"lower half": 3.99, "upper half": 4.64}}}, "with_copper_for_comparison": {"Cu(111) | 4 atomic planes of Ti(0001) | Cu(111)": {"specific_resistance_fOhm_m2": {"r²SCAN": 4.98, "PBEsol": 4.11, "LAK": 5.56}, "work_of_adhesion_J_m2": {"r²SCAN": 3.36, "PBEsol": 3.64, "RPBE": 2.73}}}, "bonds_and_charges_in_r²SCAN": {"lower TiSi2 | Ti": {"spacing_of_the_two_first_layers_A": 2.13, "their_ranges_of_heights_A": [0.87, 1.03], "pairs_of_the_two_materials": {"Si-Ti": {"shortest_A": 2.49, "within_3.07_A": {"per_nm2": 29.2, "mean_A": 2.67}}, "Ti-Ti": {"shortest_A": 2.64, "within_3.48_A": {"per_nm2": 17.4, "mean_A": 2.99}}}, "atoms_at_the_interface": {"lower TiSi2": {"Si": {"atoms": 14, "mean_hirshfeld_moment_muB": 0.0}, "Ti": {"atoms": 7, "mean_hirshfeld_moment_muB": 0.05}}, "Ti": {"Ti": {"atoms": 19, "mean_hirshfeld_moment_muB": 0.02}}}}, "Ti | upper Mo": {"spacing_of_the_two_first_layers_A": 2.3, "their_ranges_of_heights_A": [0.2, 0.11], "pairs_of_the_two_materials": {"Ti-Mo": {"shortest_A": 2.62, "within_3.48_A": {"per_nm2": 48.7, "mean_A": 2.96}}}, "atoms_at_the_interface": {"Ti": {"Ti": {"atoms": 19, "mean_hirshfeld_moment_muB": -0.01}}, "upper Mo": {"Mo": {"atoms": 21, "mean_hirshfeld_moment_muB": 0.0}}}}, "the leads' deeper relaxed planes": {"lower TiSi2": {"Si": {"atoms": 28, "mean_hirshfeld_moment_muB": 0.0}, "Ti": {"atoms": 14, "mean_hirshfeld_moment_muB": 0.0}}, "upper Mo": {"Mo": {"atoms": 42, "mean_hirshfeld_moment_muB": 0.0}}}}, "notes": ["In PBEsol and LDA: some or all of the moments that the run started with faded.", "The largest moment between the leads is 0.7 μB in r²SCAN, 0.0 μB in PBEsol and 0.0 μB in LDA.", "r²SCAN found moments of up to 0.7 μB in the stack, 1.4 μB in the upper half of cut 1 and 1.4 μB in the lower half of cut 2, counting the slab's far faces.", "PBEsol found moments of up to 0.4 μB in the upper half of cut 1 and 0.6 μB in the lower half of cut 2, counting the slab's far faces.", "RPBE found moments of up to 1.1 μB in the upper half of cut 1 and 1.1 μB in the lower half of cut 2, counting the slab's far faces."], "structure": {"about": "The relaxed slab. Its first 42 atoms and its next 42 are perfect crystal, which the lower and the upper lead continue.", "cell_A": [[12.8294, 0.0, 0.0], [6.2543, 11.1987, 0.0], [0.0, 0.0, 43.0]], "atoms_A": [["Si", 14.615, 5.337, 8.617], ["Si", 13.63, 10.137, 8.617], ["Si", 6.391, 3.737, 8.617], ["Si", 5.406, 8.537, 8.617], ["Si", 10.995, 2.138, 8.617], ["Si", 10.01, 6.937, 8.617], ["Si", 2.771, 0.538, 8.617], ["Si", 13.678, 2.662, 8.617], ["Si", 12.693, 7.461, 8.617], ["Si", 5.454, 1.062, 8.617], ["Si", 4.468, 5.861, 8.617], ["Si", 16.313, 10.661, 8.617], ["Si", 9.073, 4.262, 8.617], ["Si", 8.088, 9.061, 8.617], ["Ti", 11.844, 4.799, 8.613], ["Ti", 10.859, 9.599, 8.613], ["Ti", 3.62, 3.2, 8.613], ["Ti", 15.464, 7.999, 8.613], ["Ti", 8.225, 1.6, 8.613], ["Ti", 7.239, 6.399, 8.613], ["Ti", 0.0, 0.0, 8.613], ["Si", 2.659, 4.262, 6.5], ["Si", 14.503, 9.061, 6.5], ["Si", 7.263, 2.662, 6.5], ["Si", 6.278, 7.461, 6.5], ["Si", 11.868, 1.062, 6.5], ["Si", 10.883, 5.861, 6.5], ["Si", 9.898, 10.661, 6.5], ["Si", 12.805, 3.737, 6.5], ["Si", 11.82, 8.537, 6.5], ["Si", 4.581, 2.138, 6.5], ["Si", 16.425, 6.937, 6.5], ["Si", 9.186, 0.538, 6.5], ["Si", 8.2, 5.337, 6.5], ["Si", 7.215, 10.137, 6.5], ["Ti", 13.654, 6.399, 6.504], ["Ti", 6.415, 0.0, 6.504], ["Ti", 5.43, 4.799, 6.504], ["Ti", 17.274, 9.599, 6.504], ["Ti", 10.034, 3.2, 6.504], ["Ti", 9.049, 7.999, 6.504], ["Ti", 1.81, 1.6, 6.504], ["Mo", 10.614, 9.68, 33.142], ["Mo", 10.347, 7.014, 33.142], ["Mo", 10.08, 4.347, 33.142], ["Mo", 9.812, 1.681, 33.142], ["Mo", 15.8, 10.213, 33.142], ["Mo", 15.532, 7.547, 33.142], ["Mo", 15.265, 4.881, 33.142], ["Mo", 2.168, 2.214, 33.142], ["Mo", 8.155, 10.747, 33.142], ["Mo", 7.888, 8.08, 33.142], ["Mo", 7.621, 5.414, 33.142], ["Mo", 7.354, 2.748, 33.142], ["Mo", 7.086, 0.081, 33.142], ["Mo", 13.073, 8.614, 33.142], ["Mo", 12.806, 5.947, 33.142], ["Mo", 12.539, 3.281, 33.142], ["Mo", 12.271, 0.614, 33.142], ["Mo", 5.429, 9.147, 33.142], ["Mo", 5.162, 6.48, 33.142], ["Mo", 4.895, 3.814, 33.142], ["Mo", 4.627, 1.148, 33.142], ["Mo", 11.977, 10.48, 35.401], ["Mo", 11.71, 7.814, 35.401], ["Mo", 11.443, 5.147, 35.401], ["Mo", 11.176, 2.481, 35.401], ["Mo", 17.163, 11.013, 35.401], ["Mo", 16.895, 8.347, 35.401], ["Mo", 3.799, 5.681, 35.401], ["Mo", 3.531, 3.014, 35.401], ["Mo", 3.264, 0.348, 35.401], ["Mo", 9.251, 8.88, 35.401], ["Mo", 8.984, 6.214, 35.401], ["Mo", 8.717, 3.547, 35.401], ["Mo", 8.449, 0.881, 35.401], ["Mo", 14.436, 9.413, 35.401], ["Mo", 14.169, 6.747, 35.401], ["Mo", 13.902, 4.081, 35.401], ["Mo", 0.805, 1.414, 35.401], ["Mo", 6.792, 9.947, 35.401], ["Mo", 6.525, 7.28, 35.401], ["Mo", 6.258, 4.614, 35.401], ["Mo", 5.99, 1.948, 35.401], ["Si", 8.598, 10.396, 14.64], ["Si", 2.781, 4.296, 15.059], ["Si", 14.362, 8.991, 15.027], ["Si", 7.268, 2.652, 15.094], ["Si", 6.082, 7.623, 15.035], ["Si", 12.464, 2.5, 15.515], ["Si", 11.231, 7.165, 15.501], ["Si", 12.699, 0.157, 14.7], ["Si", 11.825, 4.839, 15.514], ["Si", 10.987, 9.462, 14.716], ["Si", 4.72, 1.994, 15.011], ["Si", 16.388, 7.005, 15.071], ["Si", 9.339, 0.614, 15.028], ["Si", 8.038, 5.295, 15.055], ["Ti", 1.995, 1.67, 14.931], ["Ti", 13.795, 6.363, 14.955], ["Ti", 6.618, 0.007, 14.965], ["Ti", 5.422, 4.773, 15.009], ["Ti", 17.095, 9.617, 14.919], ["Ti", 9.887, 3.242, 14.989], ["Ti", 8.814, 7.894, 14.905], ["Si", 2.289, 3.026, 12.867], ["Si", 14.1, 7.745, 12.86], ["Si", 6.901, 1.38, 12.875], ["Si", 5.882, 6.178, 12.916], ["Si", 17.621, 10.881, 12.772], ["Si", 10.531, 4.472, 12.883], ["Si", 9.469, 9.141, 12.709], ["Si", 1.388, 0.446, 12.708], ["Si", 13.154, 5.119, 12.863], ["Si", 12.328, 9.935, 12.785], ["Si", 4.962, 3.407, 12.909], ["Si", 16.785, 8.221, 12.855], ["Si", 9.587, 1.865, 12.87], ["Si", 8.552, 6.56, 12.85], ["Ti", 12.381, 2.366, 12.9], ["Ti", 11.313, 7.24, 12.901], ["Ti", 4.065, 0.683, 12.941], ["Ti", 3.143, 5.61, 12.866], ["Ti", 14.975, 10.399, 12.888], ["Ti", 7.703, 3.979, 12.863], ["Ti", 6.786, 8.906, 12.941], ["Si", 3.15, 1.86, 10.785], ["Si", 14.98, 6.66, 10.747], ["Si", 7.736, 0.264, 10.751], ["Si", 6.75, 5.074, 10.762], ["Si", 5.793, 9.854, 10.76], ["Si", 11.363, 3.458, 10.774], ["Si", 10.457, 8.205, 10.705], ["Si", 13.235, 1.389, 10.709], ["Si", 12.326, 6.143, 10.771], ["Si", 11.322, 10.941, 10.765], ["Si", 4.108, 4.526, 10.761], ["Si", 15.945, 9.336, 10.744], ["Si", 8.708, 2.941, 10.749], ["Si", 7.711, 7.739, 10.78], ["Ti", 14.141, 4.008, 10.75], ["Ti", 13.164, 8.791, 10.732], ["Ti", 5.93, 2.399, 10.756], ["Ti", 4.931, 7.198, 10.754], ["Ti", 10.518, 0.813, 10.73], ["Ti", 9.551, 5.589, 10.752], ["Ti", 8.558, 10.398, 10.714], ["Ti", 1.058, 1.53, 17.509], ["Ti", 11.239, 0.496, 16.956], ["Ti", 15.114, 10.369, 17.212], ["Ti", 12.45, 9.189, 16.94], ["Ti", 9.732, 8.241, 17.366], ["Ti", 7.148, 6.722, 17.129], ["Ti", 3.971, 5.574, 17.241], ["Ti", 14.005, 4.305, 17.069], ["Ti", 11.359, 3.355, 17.579], ["Ti", 8.788, 1.969, 17.158], ["Ti", 6.111, 1.481, 17.219], ["Ti", 10.127, 11.163, 16.659], ["Ti", 7.061, 9.679, 16.591], ["Ti", 17.487, 8.381, 17.215], ["Ti", 14.822, 7.618, 17.169], ["Ti", 12.261, 6.327, 17.623], ["Ti", 9.639, 5.442, 17.018], ["Ti", 7.022, 4.076, 17.328], ["Ti", 3.576, 2.833, 17.109], ["Ti", 2.287, 3.137, 19.52], ["Ti", 12.249, 1.812, 19.712], ["Ti", 9.746, 0.722, 19.475], ["Ti", 13.274, 10.794, 19.271], ["Ti", 10.732, 9.669, 19.353], ["Ti", 7.72, 8.371, 19.366], ["Ti", 5.278, 7.002, 19.422], ["Ti", 15.183, 5.951, 19.461], ["Ti", 12.689, 4.676, 19.698], ["Ti", 9.816, 3.677, 19.581], ["Ti", 7.307, 2.439, 19.605], ["Ti", 4.422, 1.292, 19.388], ["Ti", 8.312, 11.033, 19.292], ["Ti", 18.384, 10.228, 19.31], ["Ti", 15.759, 8.901, 19.549], ["Ti", 13.074, 7.987, 19.51], ["Ti", 10.3, 6.57, 19.541], ["Ti", 7.707, 5.498, 19.556], ["Ti", 4.986, 4.085, 19.407], ["Ti", 1.333, 1.491, 21.665], ["Ti", 11.294, 0.225, 21.833], ["Ti", 14.866, 10.568, 21.787], ["Ti", 12.326, 9.392, 21.785], ["Ti", 9.562, 8.207, 21.694], ["Ti", 6.914, 6.931, 21.802], ["Ti", 4.197, 5.657, 21.713], ["Ti", 14.364, 4.438, 21.874], ["Ti", 11.604, 3.428, 21.921], ["Ti", 9.07, 2.253, 21.864], ["Ti", 6.253, 1.037, 21.744], ["Ti", 9.85, 11.06, 21.721], ["Ti", 7.141, 9.903, 21.692], ["Ti", 17.458, 8.589, 21.737], ["Ti", 14.672, 7.406, 21.844], ["Ti", 12.019, 6.476, 21.826], ["Ti", 9.313, 5.206, 21.854], ["Ti", 6.603, 4.069, 21.789], ["Ti", 3.975, 2.797, 21.785], ["Ti", 2.217, 2.758, 24.095], ["Ti", 12.447, 1.749, 23.99], ["Ti", 9.772, 0.906, 24.149], ["Ti", 13.339, 10.916, 24.109], ["Ti", 10.637, 9.566, 24.044], ["Ti", 7.915, 8.252, 24.05], ["Ti", 5.179, 6.917, 24.082], ["Ti", 15.399, 5.802, 24.085], ["Ti", 12.71, 5.032, 24.124], ["Ti", 10.061, 3.87, 24.185], ["Ti", 7.341, 2.546, 24.068], ["Ti", 4.639, 1.193, 24.077], ["Ti", 8.18, 11.085, 24.058], ["Ti", 5.524, 9.831, 24.094], ["Ti", 15.723, 8.995, 23.982], ["Ti", 13.079, 8.018, 24.121], ["Ti", 10.346, 6.762, 24.077], ["Ti", 7.633, 5.391, 24.117], ["Ti", 4.907, 4.065, 24.089], ["Mo", 6.557, 7.347, 26.354], ["Mo", 6.274, 4.638, 26.354], ["Mo", 5.989, 1.928, 26.344], ["Mo", 11.964, 10.425, 26.355], ["Mo", 11.68, 7.75, 26.383], ["Mo", 11.398, 5.099, 26.445], ["Mo", 11.171, 2.454, 26.402], ["Mo", 17.174, 11.019, 26.379], ["Mo", 16.92, 8.383, 26.382], ["Mo", 3.852, 5.741, 26.416], ["Mo", 3.573, 3.079, 26.374], ["Mo", 3.289, 0.388, 26.339], ["Mo", 9.267, 8.885, 26.333], ["Mo", 8.973, 6.186, 26.357], ["Mo", 8.687, 3.484, 26.388], ["Mo", 8.408, 0.826, 26.424], ["Mo", 14.418, 9.379, 26.406], ["Mo", 14.156, 6.739, 26.395], ["Mo", 13.923, 4.101, 26.388], ["Mo", 0.847, 1.466, 26.392], ["Mo", 6.847, 10.011, 26.389], ["Mo", 7.888, 8.085, 28.601], ["Mo", 7.62, 5.417, 28.602], ["Mo", 7.353, 2.748, 28.612], ["Mo", 7.087, 0.076, 28.621], ["Mo", 13.075, 8.599, 28.634], ["Mo", 12.809, 5.934, 28.661], ["Mo", 12.543, 3.275, 28.676], ["Mo", 12.275, 0.625, 28.662], ["Mo", 5.429, 9.166, 28.635], ["Mo", 5.161, 6.494, 28.618], ["Mo", 4.898, 3.817, 28.607], ["Mo", 4.629, 1.148, 28.596], ["Mo", 10.616, 9.679, 28.597], ["Mo", 10.343, 7.018, 28.615], ["Mo", 10.08, 4.339, 28.635], ["Mo", 9.821, 1.663, 28.649], ["Mo", 15.802, 10.201, 28.668], ["Mo", 15.533, 7.554, 28.672], ["Mo", 15.265, 4.895, 28.653], ["Mo", 2.171, 2.227, 28.622], ["Mo", 8.159, 10.753, 28.605], ["Mo", 9.251, 8.884, 30.874], ["Mo", 8.98, 6.215, 30.875], ["Mo", 8.712, 3.548, 30.88], ["Mo", 8.443, 0.884, 30.888], ["Mo", 14.431, 9.42, 30.893], ["Mo", 14.168, 6.75, 30.893], ["Mo", 13.907, 4.076, 30.892], ["Mo", 0.814, 1.407, 30.89], ["Mo", 6.798, 9.944, 30.883], ["Mo", 6.529, 7.283, 30.876], ["Mo", 6.259, 4.618, 30.876], ["Mo", 5.989, 1.948, 30.876], ["Mo", 11.973, 10.48, 30.875], ["Mo", 11.704, 7.817, 30.882], ["Mo", 11.436, 5.153, 30.891], ["Mo", 11.173, 2.486, 30.894], ["Mo", 17.165, 11.012, 30.892], ["Mo", 16.901, 8.341, 30.893], ["Mo", 3.806, 5.676, 30.888], ["Mo", 3.537, 3.012, 30.879], ["Mo", 3.268, 0.35, 30.873]]}, "run_times": ["r²SCAN relaxation of a bulk crystal, in our DFT code (6 atoms): 24 s on 16 vCPUs (AMD EPYC).", "r²SCAN relaxation of a bulk crystal, in our DFT code, 2 runs (1 to 2 atoms): 4 to 5 s each on 8 vCPUs (AMD EPYC).", "r²SCAN relaxation of the bulk crystals on their common plane lattice, in our DFT code (6 atoms): 103 s on 16 vCPUs (Intel Xeon).", "search for the stack's forms with the learned potentials PET-MAD-XS and PET-MAD, 4 runs (286 atoms): 1,810 to 2,144 s each on 16 vCPUs (AMD EPYC, Intel Xeon).", "r²SCAN relaxation of the stack, in our DFT code, 8 runs (285 to 292 atoms): 53 to 158 s each on one H100.", "r²SCAN single point of a strained bulk crystal, in our DFT code, 2 runs (1 to 6 atoms): 24 to 58 s each on 16 vCPUs (AMD EPYC).", "r²SCAN single point, in our DFT code, 7 runs (105 to 286 atoms): 70 to 1,011 s each on one H100.", "r²SCAN relaxation of one of the parted halves, in our DFT code, 2 runs (105 atoms): 215 to 285 s each on 16 vCPUs (AMD EPYC, Intel Xeon).", "r²SCAN single point, in our DFT code (105 atoms): 2,309 s on 16 vCPUs (AMD EPYC).", "PBEsol relaxation of a bulk crystal, in our DFT code (6 atoms): 32 s on 16 vCPUs (AMD EPYC).", "PBEsol relaxation of a bulk crystal, in our DFT code (1 atoms): 6 s on 8 vCPUs (AMD EPYC).", "PBEsol single point, in our DFT code (105 atoms): 1,072 s on 16 vCPUs (Intel Xeon).", "RPBE relaxation of a bulk crystal, in our DFT code (6 atoms): 37 s on 16 vCPUs (AMD EPYC).", "RPBE relaxation of a bulk crystal, in our DFT code (1 atoms): 6 s on 8 vCPUs (AMD EPYC).", "RPBE single point, in our DFT code (105 atoms): 3,313 s on 16 vCPUs (Intel Xeon).", "r²SCAN relaxation of one of the parted halves, in our DFT code, 4 runs (181 atoms): 33 to 73 s each on one H100.", "PBEsol single point, in our DFT code, 3 runs (181 to 286 atoms): 78 to 160 s each on one H100.", "RPBE single point, in our DFT code, 4 runs (105 to 286 atoms): 46 to 148 s each on one H100.", "r²SCAN single point, in our DFT code, in which at least one calculation stopped for want of memory: 1,540 s on 16 vCPUs (Intel Xeon).", "PBEsol single point, in our DFT code, in which at least one calculation stopped for want of memory: 166 s on 16 vCPUs (AMD EPYC).", "PBEsol single point, in our DFT code (105 atoms): 964 s on 32 vCPUs (AMD EPYC).", "RPBE single point, in our DFT code, in which at least one calculation stopped for want of memory: 289 s on 16 vCPUs (Intel Xeon).", "r²SCAN transmission in our DFT code, 2 runs (496 atoms): 408 to 1,421 s each on one H100.", "PBEsol transmission in our DFT code (496 atoms): 761 s on one H100.", "LDA transmission in our DFT code (496 atoms): 1,291 s on one H100."]}